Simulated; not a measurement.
{"formula": "BaCu2GeS4", "space_group": "P3_121", "property": "point defect", "of": {"defect": "interstitial H"}, "method": {"name": "r²SCAN supercell at one k-point, searched from several starting structures in PBEsol, corrected for its size, and set against HSE06's band edges", "program": "VASP 6.6.1, with our DFT code for the band edges and the permittivity, and pydefect 0.10.1 for the correction", "known_error": "Hydrogen's levels were 0.07 eV from measured ones on average in eight semiconductors; formation energies were 0.5 eV off for Schottky and Frenkel pairs, nearly all in halides, and a like calculation of neutral oxygen vacancies was 0.8 eV off."}, "notes": ["Charges from +1 to −1 were calculated, in a supercell of 72 atoms whose images lie 10.8 Å apart. There, at one mean-value k-point, away from Γ, VASP relaxed 13 defect structures with PBEsol, and then, with r²SCAN, the best at each charge that the defect held. A relaxation stops, often at its first step in the second functional, once it is predicted to gain under 4 meV more in the first or 8 meV in the second, and that gain is counted. One that runs out of steps may have up to 50 meV left. The size correction (after Kumagai and Oba) uses a static permittivity of 10.3 to 10.4 by axis.", "H₂ is taken as no richer than at 1000 K and 1 bar, and all else is at 0 K. Steam and hydrogen's other gaseous compounds are counted only as solids at 0 K, so in a crystal that hydrogen reduces easily the true formation energy is higher.", "Only its likeliest places were calculated, so a lower one may have been missed. Only the nearest neighbours are listed, so longer bonds may be left out.", "The remaining notes are on the crystal's structure and ground state.", "A measured crystal that otherwise matches it is reported with a distortion to a lower symmetry, which the calculated one lacks.", "r²SCAN puts Cu's and Ag's filled d levels too high, so such a compound's gap is typically 0.6 to 1.1 eV too narrow, and can close."], "values": {"host_band_gap_eV": 2.39, "stable_charges": [1, -1], "further_charges_may_be_stable": true, "transition_levels": [{"charges": "+1/-1", "above_valence_band_eV": 1.07, "below_conduction_band_eV": 1.32}], "formation_energy_with_fermi_level_at_valence_band_top_eV": {"+1": 0.76, "0": 1.85, "-1": 2.89}, "formation_energy_with_fermi_level_in_mid_gap_eV": 1.7, "growth_for_these_energies": {"favours_the_defect": "most", "chemical_potentials_from_elements_at_0_K_eV": {"H": -0.71}, "in_equilibrium_with": ["H₂ gas at 1000 K and 1 bar"]}, "capture_of_a_carrier": {"charge_before": 1, "captures": "electron", "zero_phonon_line_eV": 1.3, "relaxation_energy_eV": 1.12, "mean_phonon_energy_meV": null, "huang_rhys_factor": null, "classical_barrier_to_nonradiative_capture_eV": null, "emission_peak_if_radiative_eV": null, "emission_width_at_300_K_eV": null}}, "structure": {"cell": {"a": 6.229, "c": 15.446}, "sites": [["Ba", "3a", 0.4318, 0, "1/3"], ["Cu", "6c", 0.0684, 0.4218, 0.4221], ["Ge", "3b", 0.2886, 0, "5/6"], ["S", "6c", 0.0461, 0.5306, 0.0528], ["S", "6c", 0.0944, 0.7632, 0.498]], "relaxed_in": "r²SCAN", "starting_structure": "a measured one from the Crystallography Open Database"}, "ground_state": {"method": "r²SCAN", "program": "our DFT code", "energy_above_hull_meV_per_atom": 0, "magnetic_order": "none"}, "notes_on_the_results": {"notes": ["Aligned by the mean electrostatic potential, HSE06's valence-band top lies 0.67 eV below r²SCAN's, and its conduction-band bottom 0.24 eV above r²SCAN's, whose gap is 1.48 eV with the supercell's settings. Unless it is said below, a deep level stays put while those edges move, so its depth changes by that edge's shift.", "The level (+1/−1) takes more than one electron at once, but there the charge 0 lies 0.02 eV higher, so near that a negative U isn't shown.", "At a charge of +1, it has 1 S at 1.39 Å. At a charge of −1, it has 1 Cu at 1.60 Å, and one Cu atom has moved 1.1 Å towards it.", "At a charge of +1 the defect can capture an electron from the conduction-band bottom, which frees 1.30 eV. The atoms then rearrange, by 9.6 amu^½ Å in mass-weighted distance, and give 1.12 eV to phonons, so the emission peaks at 0.18 eV. Of that relaxation, 0.05 eV is the correction for the cell's size, mostly for the ions' polarisation beyond it. The motion and its forces are only those within the cell. An atom moves by 1.5 Å or more, so that distance is too long if a like site lies nearer. By the forces that set off that motion, the phonons' mean energy is 12 meV, and so the Huang–Rhys factor is 90. That makes the band 0.28 eV wide at half its height in the cold, and 0.57 eV at 300 K. The two states' parabolas cross 0.01 eV up, which is the classical barrier to capture without light. Any error in HSE06's gap passes into these energies. This capture is at the level (+1/0), 1.09 eV above the valence-band top and 1.30 eV below the conduction-band bottom. That isn't among the levels above, since the state at a charge of 0 misses being stable by 0.02 eV where it comes nearest. In that state, with one unpaired electron and 39% of the atoms' spin on one Cu, it has 1 Cu at 1.58 Å, and one Cu atom has moved 0.8 Å towards it. One pair of parabolas doesn't describe so long a move, so the phonons' energy, the Huang–Rhys factor and the barrier can't be trusted. By these energies so much of what the capture frees goes to phonons that it would hardly give light, so its peak and width are only for information. In our tests in GaN, this method's emission peaks were 0.15 to 0.9 eV too low.", "The remaining notes are on the crystal's structure and ground state.", "The crystal's relaxation began in space group P3_1 with 24 atoms in the primitive cell, and ended within 0.03 Å of the higher symmetry of space group P3_121."]}, "run_times": {"this_property": ["Our DFT code, r²SCAN single point (24 atoms, 36 k-points): 27 s on 4 vCPUs (Intel Xeon Platinum 8259CL).", "Our DFT code, HSE06 single point with band energies (24 atoms, 36 k-points, bands at 1 k-point): 4.3 min on 16 vCPUs (AMD EPYC).", "Our DFT code, r²SCAN single point with band energies (24 atoms, 50 k-points, bands at 4 k-points): 38 s on 4 vCPUs (Intel Xeon Platinum 8488C).", "Our DFT code, r²SCAN DFPT Γ-point phonons, permittivity and Born charges with their ground state (24 atoms, 50 k-points, further k-points of its own for the field's response): 4.0 min on 16 vCPUs (AMD EPYC).", "pydefect, finite-size charge corrections, 14 runs: 2 to 3 s each on 4 vCPUs (AMD EPYC), summing to 35 s.", "Its runs, timed or not, include those on the perfect crystal, and any on an element, but not those behind its hull of competing phases."]}}